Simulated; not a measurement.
{"formula": "ScZrFe2Si2C", "space_group": "Cm", "property": "electric field gradients and quadrupole couplings", "method": {"name": "r²SCAN", "program": "dft", "known_error": "In our tests on 74 crystals, none a known magnet or with a U, 83 quadrupole couplings lay typically 10% from the measured ones, but small ones can be far off, and in four salts with nearly degenerate d orbitals Fe's Mössbauer splittings were mostly 1.6 to 3 times too large."}, "notes": ["The gradients are for atoms at rest. Vzz is the tensor's principal value of largest size. A coupling is the size of eQVzz/h, for the isotope's tabulated quadrupole moment Q (Stone, IAEA, INDC(NDS)-0833, 2021). A site's number counts its element's sites in the structure's order.", "The gradients are those of the magnetic state, whose order, uneven filling of the orbitals or slight distortion can give a site a gradient or an asymmetry that the structure's symmetry forbids. Where it makes a site's atoms differ, the largest is given. An NQR line leaves out the hyperfine field of that order, which would split it.", "The remaining notes are on the crystal's structure and ground state.", "r²SCAN puts the magnetic metals Cr, Fe and Co too low in energy beside many of their compounds, so one that has been made can seem unstable, most of all where that element is among its competing phases."], "caution": "Some of these results are doubtful; see the notes after them.", "values": {"sites": {"Sc": {"Vzz_1e21_V_per_m2": 0.59, "asymmetry": 0.36, "Vzz_axis": "at 54° to its shortest bond (to C)", "isotope": "45Sc", "quadrupole_coupling_size_MHz": 3.16, "highest_NQR_line_MHz": 0.668}, "Zr": {"Vzz_1e21_V_per_m2": 1.64, "asymmetry": 0.22, "isotope": "91Zr", "quadrupole_coupling_size_MHz": 6.98, "highest_NQR_line_MHz": 2.07}, "Fe1": {"Vzz_1e21_V_per_m2": -1.75, "asymmetry": 0.44}, "Fe2": {"Vzz_1e21_V_per_m2": -1.27, "asymmetry": 0.84}, "Si1": {"Vzz_1e21_V_per_m2": 3.03, "asymmetry": 0.64}, "Si2": {"Vzz_1e21_V_per_m2": 3.51, "asymmetry": 0.56}, "C": {"Vzz_1e21_V_per_m2": -3.02, "asymmetry": 0.4}}}, "structure": {"cell": {"a": 10.129, "b": 3.729, "c": 6.425, "beta": 128.12}, "sites": [["Sc", "2a", 0, 0, 0], ["Zr", "2a", 0.1222, 0, 0.5823], ["Fe", "2a", 0.3555, 0, 0.1907], ["Fe", "2a", 0.7652, 0, 0.3881], ["Si", "2a", 0.4089, 0, 0.5967], ["Si", "2a", 0.7126, 0, 0.9837], ["C", "2a", 0.5609, 0, 0.2915]], "relaxed_in": "r²SCAN", "starting_structure": "a calculated one from the Open Quantum Materials Database"}, "ground_state": {"method": "r²SCAN", "program": "dft", "energy_above_hull_meV_per_atom": 87, "magnetic_order": "antiferromagnetic"}, "notes_on_the_results": {"notes": ["At Zr, Fe1, Fe2, Si1, Si2 and C, a coarser mesh of k-points may change the gradient by up to a quarter, or by 0.04 × 10²¹ V/m² where it is small.", "Where the asymmetry is near 1, Vzz's sign and axis say little.", "The remaining notes are on the crystal's structure and ground state.", "DFT often gives a metal weak moments that the real one lacks, so this one's may not be real."]}, "run_times": {"this_property": ["r²SCAN single point with electric field gradients, 2 runs (14 atoms, spin-polarised): 5.7 min (567 k-points) and 6.8 min (1,190 k-points) on 16 vCPUs (AMD EPYC)."]}}